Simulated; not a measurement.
{"formula": "FeNiPt6", "space_group": "P4/mmm", "property": "magnetic ground state among collinear orders", "method": {"name": "r²SCAN", "program": "dft", "known_error": "On metals of V to Ni other than oxides and halides in our tests, it told rightly whether a magnet has a net moment or is an antiferromagnet in 82 of 96, made strong magnets' net moments 14% too large on average, and gave moments to 13 of 22 that have no magnetic order. Its competing phases and elements may have used one too. Put on one zero, their energies agreed within 0.13 meV per atom in nine of ten, but about one magnetic run in fifty ended in another state."}, "notes": ["The moments are spins alone, and a site's is that within a sphere whose radius is about 0.4 of its atom's shortest bond.", "A label such as Pt1 counts that element's sites, in the structure's order.", "The values with spin–orbit coupling rest on a further run, with no atom moved and the spins started along c. All the others leave it out.", "Moments that are too large can reverse the polarisation's sign, as they do in iron.", "r²SCAN puts the magnetic metals Cr, Fe and Co too low in energy beside many of their compounds, so one that has been made can seem unstable, most of all where that element is among its competing phases.", "In our tests r²SCAN made most magnetic metals' net moments too large, a few by over half. A weak moment can be several times too large, and even a large one may not be real."], "caution": "Some of these results are doubtful; see the notes after them.", "structure": {"cell": {"a": 3.873, "c": 7.717}, "sites": [["Fe", "1a", 0, 0, 0], ["Ni", "1b", 0, 0, 0.5], ["Pt", "1c", 0.5, 0.5, 0], ["Pt", "1d", 0.5, 0.5, 0.5], ["Pt", "4i", 0, 0.5, 0.2491]], "relaxed_in": "r²SCAN", "starting_structure": "a calculated one from the Materials Project"}, "values": {"magnetic_order": "ferromagnetic", "kind_of_order_is_decided_in_this_method": true, "net_moment_μB_per_formula_unit": 6.12, "magnetisation_T": 0.62, "site_moments_μB": {"Fe": 3.53, "Ni": 0.91, "Pt1": 0.33, "Pt2": 0.31, "Pt3": 0.32}, "spin_polarisation_at_fermi_level_percent": -12, "with_spin_orbit": {"sizes_of_spin_moments_μB": {"Fe": 3.51, "Ni": 0.87, "Pt": 0.3}, "net_spin_moment_μB_per_formula_unit": 5.94}, "without_it_on_the_same_k_points": {"sizes_of_spin_moments_μB": {"Fe": 3.53, "Ni": 0.95, "Pt": 0.35}, "net_spin_moment_μB_per_formula_unit": 6.36}, "list_of_orders": [{"order": "parallel spins", "energy_meV_per_magnetic_atom": 0}, {"order": "spins opposed in none of the Fe–Fe pairs at 3.87 Å and half at 7.73 Å", "energy_meV_per_magnetic_atom": 28}, {"order": "spins opposed in half of the Fe–Fe pairs at 3.87 Å and none at 7.73 Å", "energy_meV_per_magnetic_atom": 33}, {"order": "spins opposed in half of the Fe–Fe pairs at 3.87 Å and all at 7.73 Å", "energy_meV_per_magnetic_atom": 54}, {"order": "spins opposed in all of the Fe–Fe pairs at 3.87 Å and all at 7.73 Å", "energy_meV_per_magnetic_atom": 88}]}, "ground_state": {"method": "r²SCAN", "program": "dft", "energy_above_hull_meV_per_atom": 17}, "notes_on_the_results": {"notes": ["By their coarse meshes of k-points, the list's energies can be several meV off.", "The polarisation is averaged over about 0.1 eV, and is negative since it favours the minority spin.", "This is the lowest state found from nine collinear starts. The list's distances and energies, per Fe or Ni atom, are from rougher runs with fewer k-points, on the structure relaxed from parallel spins. With the two compared states relaxed and with the full k-points, the best other state (spins opposed in half of the pairs at 3.87 Å and none at 7.73 Å) lies 24 meV per Fe or Ni atom higher. The list leaves out further states, from +55 up."]}}